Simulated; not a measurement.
{"formula": "C10H2N4O8Pb3", "space_group": "C2/c", "property": "band gap under pressure", "method": {"name": "r²SCAN+rVV10, from cells of slightly less and more volume with the shape and atoms relaxed, at 0 K", "program": "dft", "known_error": "In our tests of r²SCAN on nine mostly stiff crystals without moments, the gap's dE/d ln V was on average 1.0 eV from the measured one and its dE/dP 7 meV per GPa, though a soft crystal's error per GPa can be many times that."}, "notes": ["The slopes leave out spin–orbit coupling, which can change them.", "The remaining notes are on the crystal's structure and ground state.", "The gap in r²SCAN+rVV10 is typically 20 to 30% too narrow, by our tests."], "caution": "Some of these results are doubtful; see the notes after them.", "values": {"gap_slope_with_pressure_meV_per_GPa": null, "gap_slope_with_log_volume_eV": null, "least_direct_gap_slope_with_log_volume_eV": null, "hydrostatic_bulk_modulus_GPa": 21.1}, "structure": {"cell": {"a": 22.564, "b": 4.704, "c": 14.423, "beta": 114.59}, "sites": [["Pb", "4e", 0, 0.0485, 0.25], ["Pb", "8f", 0.1975, 0.1206, 0.5986], ["C", "8f", 0.0805, 0.4923, 0.1512], ["C", "8f", 0.1094, 0.4582, 0.8138], ["C", "8f", 0.1114, 0.4522, 0.4135], ["C", "8f", 0.1455, 0.2713, 0.7823], ["C", "8f", 0.1953, 0.0523, 0.8346], ["O", "8f", 0.071, 0.2605, 0.4118], ["O", "8f", 0.1537, 0.448, 0.9952], ["O", "8f", 0.203, 0.0517, 0.4179], ["O", "8f", 0.2293, 0.0282, 0.2867], ["N", "8f", 0.0687, 0.3958, 0.2291], ["N", "8f", 0.1266, 0.3083, 0.6796], ["H", "8f", 0.0558, 0.4158, 0.0738]], "relaxed_in": "r²SCAN+rVV10", "starting_structure": "a measured one from the Crystallography Open Database"}, "ground_state": {"method": "r²SCAN+rVV10", "program": "dft", "energy_above_hull_meV_per_atom": 138, "band_gap_eV": 3.39, "band_gap_with_spin_orbit_eV": 3.31, "magnetic_order": "none"}, "notes_on_the_results": {"notes": ["With 2% less and more volume (steps of 0.02 in ln V), and the shape and atoms relaxed, the pressure changes by +0.44 and −0.41 GPa, which is a bulk modulus of 21.1 GPa. Each 1% of volume changes a by 0.59%, b by 0.38% and c by 0.10%, and the angles too.", "The r²SCAN+rVV10 gap changes by −40 meV when squeezed and by +32 meV when stretched. Those make no single slope. The squeezed side alone gives a dE/d ln V of 2.01 eV and the stretched side 1.58, and neither counts as a result.", "The least direct gap changes by −64 meV when squeezed and by +46 meV when stretched. Those make no single slope. The squeezed side alone gives a dE/d ln V of 3.19 eV and the stretched side 2.29, and neither counts as a result."]}, "run_times": {"this_property": ["r²SCAN+rVV10 relaxation in a fixed cell, 9 runs (54 atoms, 60 k-points): from 49 s (4 steps) to 2.6 min (9 steps) on 16 vCPUs (Intel Xeon), summing to 14 min.", "r²SCAN+rVV10 single point with band energies, 3 runs (54 atoms, 24 k-points, bands at 29 k-points): 31 to 51 s each on 16 vCPUs (Intel Xeon), summing to 2.1 min.", "Together these used 4.3 vCPU-hours."]}}